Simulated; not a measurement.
{"formula": "CaLa2Au", "space_group": "P4mm", "property": "orbital make-up of the electronic states", "method": {"name": "r²SCAN, with Löwdin's projections of the states", "program": "our DFT code", "known_error": "In our tests on 61 crystals, our DFT code and VASP agreed within 0.05 eV on a centre and 1 point on a share nine times in ten, but another choice of orbitals often changes a share by 10 to 60% of itself, and typically moves a centre by 0.1 eV, or by 0.3 for an early metal's d and 0.7 for a metal's p."}, "notes": ["Our DFT code projects the states on free atoms' orbitals, made orthogonal by Löwdin's method, and our own script averages over energy, so counts and shares are approximate.", "A shell's centre is the mean energy of the middle 80% of its filled states, over all its element's atoms, and its marks are the means around their 10% and 90% points. Its count includes its share of the bonds, so a formally empty shell has one too.", "Energies are from the Fermi level, and states are counted down to −12 eV, or −17 for La 5d. A shell may have gaps between its marks, so its centre is a mean and needn't be a level. Weight in a distant band can pull a mark far out, and the centre too.", "Densities of states are of both spins, and are converged to about 5%, except beside narrow peaks and in dips. Those at the Fermi level are averaged over about 0.1 eV, so beside a steep edge they take in its tail.", "The rest of the states lies in shells that aren't named, such as most elements' outer s, or in no orbital, as between the atoms. Most metals' empty p shells aren't projected on, so their neighbours' counts and shares take in part of that weight.", "The empty d shell of Ca is projected on for the shares, and not for the counts.", "The d shells of Ca and La are wide enough to take in part of the neighbours' states, so their weight in the filled states and at the Fermi level can be too high.", "The f shell of La is empty in the free atom, so its count is mixed in from other states, and its weight in the filled states and at the Fermi level depends much on the projection.", "These states are calculated without spin–orbit coupling, which would split Au 5d.", "The remaining notes are on the crystal's structure and ground state.", "r²SCAN can give a metal moments that are too large, or that the real one lacks, and can choose the wrong order."], "caution": "The crystal's structure or ground state is in some doubt; see the notes after the results.", "structure": {"cell": {"a": 3.738, "c": 9.264}, "sites": [["Ca", "1a", 0, 0, 0], ["La", "1a", 0, 0, 0.3859], ["La", "1b", 0.5, 0.5, 0.6727], ["Au", "1b", 0.5, 0.5, 0.1892]], "relaxed_in": "r²SCAN", "starting_structure": "a calculated one from the Alexandria database"}, "values": {"filled_shells": {"La 5d": {"electrons_per_atom": 2.4, "centre_eV": -0.98, "lower_mark_eV": -3.6, "upper_mark_eV": -0.2}, "La 4f": {"electrons_per_atom": 0.1, "centre_eV": -0.96, "lower_mark_eV": -4.4, "upper_mark_eV": -0.1}, "Au 5d": {"electrons_per_atom": 9.7, "centre_eV": -4.79, "lower_mark_eV": -5.2, "upper_mark_eV": -4.3}}, "states_at_the_fermi_level_per_eV_per_atom": 0.91, "mean_states_per_eV_per_atom_in_ranges_from_the_fermi_level": {"−1.5 to 0 eV": 0.97, "−0.3 to 0 eV": 0.95, "0 to 0.3 eV": 1.09, "0 to 1.5 eV": 1.27}, "shares_at_the_fermi_level_percent": {"La 5d": 60, "Ca 3d": 13, "La 4f": 6, "Au 5d": 2, "the rest": 19}, "states_at_the_fermi_level_per_eV_per_atom_of_its_element": {"Ca 3d": 0.47, "La 5d": 1.09, "La 4f": 0.11, "Au 5d": 0.072}}, "ground_state": {"method": "r²SCAN", "program": "our DFT code", "energy_above_hull_meV_per_atom": 77, "magnetic_order": "antiferromagnetic"}, "notes_on_the_results": {"notes": ["Within 1.5 eV of the Fermi level the density of states, per eV and atom and averaged over about 0.1 eV, is highest (1.90) at +1.40 eV. Within 1.5 eV of the Fermi level it is lowest (0.67) at the lower end of that range.", "The remaining notes are on the crystal's structure and ground state.", "In its magnetic order, a distortion strains the crystal by up to 0.3% and shifts atoms by up to 0.02 Å, which is averaged out in the structure that is given."]}, "run_times": {"this_property": ["Our DFT code, r²SCAN single point with density of states, 4 runs (8 atoms, 200 k-points, 1,134-point k-mesh for the density of states, spin-polarised): 3.4 to 6.5 min each on 16 vCPUs (Intel Xeon), summing to 19 min.", "Of these, the runs added for the analysis of the shells (methods run: r²SCAN) used 2.7 vCPU-hours.", "Of these, the runs added for the analysis of the Fermi level (methods run: r²SCAN) used 2.2 vCPU-hours.", "A calculation may also rest on runs that weren't added for it."]}}